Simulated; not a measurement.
{"formula": "CaFe4O6", "space_group": "Cmcm", "property": "a calculation that gave no result", "of": {"calculation": "the phonons' Boltzmann equation", "settings": {"functional": "r2SCAN+U", "temperature": 300, "grain": 100}}, "method": {"name": "the phonons' Boltzmann equation, for the crystal as relaxed in r²SCAN+U (U = 2.5 eV on Fe)", "program": "dft"}, "notes": ["The remaining notes are on the crystal's structure and ground state.", "In our tests on oxides, the gap in r²SCAN with a U missed measured ones by 0.5 eV on average, and was about as often too wide as too narrow.", "r²SCAN+U can choose the wrong magnetic order, or give one to a crystal that really has none."], "caution": "Some of these results are doubtful; see the notes after them.", "structure": {"cell": {"a": 3.057, "b": 10.132, "c": 15.07}, "sites": [["Ca", "4c", 0, 0.163, 0.25], ["Fe", "8f", 0, 0.0905, 0.633], ["Fe", "8f", 0, 0.3609, 0.5439], ["O", "4a", 0, 0, 0], ["O", "4c", 0, 0.8326, 0.25], ["O", "8f", 0, 0.2888, 0.085], ["O", "8f", 0, 0.4591, 0.657]], "relaxed_in": "r²SCAN+U (U = 2.5 eV on Fe)", "starting_structure": "a measured one from the Crystallography Open Database"}, "ground_state": {"method": "r²SCAN+U", "program": "dft", "energy_above_hull_meV_per_atom": 22, "magnetic_order": "antiferromagnetic"}, "notes_on_the_results": {"notes": ["Those differ slightly, which adds to the error of any difference between the runs, and can by itself fail a check.", "The conductivity isn't settled, since in 1 of the 16 pairs of displaced supercells the electrons settled with other magnetic moments than the crystal's at rest, and the calculation of 1 more failed.", "The remaining notes are on the crystal's structure and ground state.", "The lowest calculated mixture of competing phases rests on the fitted energy of Fe, with which that metal's compounds are usually off by 0.1 eV for each of its atoms, and seldom by over 0.3. Alloys and other metal-rich compounds of Fe are left out in r²SCAN+U, and one of them might lower the mixture.", "In its magnetic order, a distortion shifts atoms by up to 0.02 Å, which is averaged out in the structure that is given."]}, "run_times": {"this_calculation": ["Drawing of randomly displaced supercells: 4 s on 4 vCPUs (AMD EPYC).", "r²SCAN+U single point, 5 runs (spin-polarised): from 47 min (176 atoms, 3 k-points) to 3.2 h (220 atoms, 8 k-points) on 32 vCPUs, summing to 9.8 h.", "r²SCAN+U single point, 30 runs (spin-polarised): from 2.6 min (132 atoms, 6 k-points) to 66 min (220 atoms, 8 k-points) on 16 vCPUs, summing to 6.7 h.", "r²SCAN+U single point, with its SCF unconverged, 3 runs (3 k-points, spin-polarised): from 73 min (176 atoms) to 2.0 h (220 atoms) on 16 vCPUs (Intel Xeon), summing to 4.7 h.", "r²SCAN+U single point, with its SCF unconverged, 2 runs (220 atoms, 4 k-points, spin-polarised): 69 min to 2.5 h each on 32 vCPUs (Intel Xeon).", "r²SCAN+U single point, out of memory (220 atoms, 4 k-points, spin-polarised): 13 s on 32 vCPUs (AMD EPYC).", "Together these used 615 vCPU-hours."]}}